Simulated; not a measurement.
{"formula": "Ag3Sc3TiS8", "space_group": "R-3m", "property": "orbital make-up of the electronic states", "method": {"name": "r²SCAN, with Löwdin's projections of the states", "program": "our DFT code", "known_error": "In our tests on 61 crystals, our DFT code and VASP agreed within 0.05 eV on a centre and 1 point on a share nine times in ten, but another choice of orbitals often changes a share by 10 to 60% of itself, and typically moves a centre by 0.1 eV, or by 0.3 for an early metal's d and 0.7 for a metal's p."}, "notes": ["Our DFT code projects the states on free atoms' orbitals, made orthogonal by Löwdin's method, and our own script averages over energy, so counts and shares are approximate.", "A shell's centre is the mean energy of the middle 80% of its filled states, over all its element's atoms, and its marks are the means around their 10% and 90% points. Its count includes its share of the bonds, so a formally empty shell has one too.", "The shares of the highest filled and the lowest empty state are means over any states that are degenerate with them. Those within 0.3 eV can differ, since a flatter band nearby can outweigh that state.", "The rest of the states lies in shells that aren't named, such as most elements' outer s, or in no orbital, as between the atoms. Most metals' empty p shells aren't projected on, so their neighbours' counts and shares take in part of that weight.", "The d shell of Sc is wide enough to take in part of the neighbours' states, so its weight in the filled states can be too high.", "The remaining notes are on the crystal's structure and ground state.", "r²SCAN puts Cu's and Ag's filled d levels too high, so such a compound's gap is typically 0.6 to 1.1 eV too narrow, and can close."], "structure": {"cell": {"a": 7.387, "c": 19.266}, "sites": [["Ag", "9d", 0.5, 0, 0.5], ["Sc", "9e", 0.5, 0, 0], ["Ti", "3a", 0, 0, 0], ["S", "6c", 0, 0, 0.258], ["S", "18h", 0.1595, 0.8405, 0.0722]], "relaxed_in": "r²SCAN", "starting_structure": "a calculated one from the Alexandria database"}, "values": {"filled_shells": {"Ag 4d": {"electrons_per_atom": 9.9, "centre_eV": -2.91, "lower_mark_eV": -4.1, "upper_mark_eV": -1.2}, "Sc 3d": {"electrons_per_atom": 1.6, "centre_eV": null, "lower_mark_eV": null, "upper_mark_eV": -0.9}, "Ti 3d": {"electrons_per_atom": 2.5, "centre_eV": null, "lower_mark_eV": null, "upper_mark_eV": -1.3}, "S 3p": {"electrons_per_atom": 4.8, "centre_eV": -2.8, "lower_mark_eV": -4.5, "upper_mark_eV": -0.8}}, "shares_within_0.3_eV_of_the_valence_band_top_percent": {"S 3p": 69, "Ag 4d": 23, "Sc 3d": 4, "Ti 3d": 2, "the rest": 3}, "shares_within_0.3_eV_of_the_conduction_band_bottom_percent": {"Ti 3d": 72, "S 3p": 11, "Sc 3d": 9, "Ag 4d": 1, "the rest": 6}, "shares_of_the_highest_filled_state_percent": {"S 3p": 82, "Ag 4d": 16, "the rest": 1}, "shares_of_the_lowest_empty_state_percent": {"Ti 3d": 67, "Sc 3d": 16, "S 3p": 6, "Ag 4d": 2, "the rest": 9}}, "ground_state": {"method": "r²SCAN", "program": "our DFT code", "energy_above_hull_meV_per_atom": 42, "magnetic_order": "none"}, "notes_on_the_results": {"notes": ["Part of Sc 3d lies far down, among the s bands, which pull its lower mark down to −9.7 eV, and can pull its centre too, which comes out at −3.18 eV, so neither is given as a value.", "Part of Ti 3d lies far down, among the s bands, which pull its lower mark down to −7.7 eV, and can pull its centre too, which comes out at −3.09 eV, so neither is given as a value.", "Energies are from the valence-band top, and states are counted down to −12 eV, or −17 for Sc 3d, Ti 3d and S 3p. A shell may have gaps between its marks, so its centre is a mean and needn't be a level. Weight in a distant band can pull a mark far out, and the centre too."]}, "run_times": {"this_property": ["Our DFT code, r²SCAN single point with density of states (15 atoms, 5×5×5 k-mesh, 9×9×9 k-mesh for the density of states): 20 s on 16 vCPUs (AMD EPYC)."]}}